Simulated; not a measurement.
{"formula": "SrH4P2O6", "space_group": "P-1", "property": "lattice thermal conductivity", "of": {"temperature_K": 300}, "method": {"name": "the phonons' Boltzmann equation with three-phonon, four-phonon and isotope scattering, and wave-like tunnelling between branches, on forces from r²SCAN+rVV10", "program": "The DFT code, phono3py 4.13 and FourPhonon 1.3, with our own scripts for the force constants", "known_error": "Our test against measurement left out runs that failed such a check."}, "notes": ["An element's sites are numbered in the order in which the structure lists them.", "Wavevectors q are in the reciprocal axes of the conventional cell.", "The remaining notes are on the crystal's structure and ground state.", "The gap in r²SCAN+rVV10 is typically 20 to 30% too narrow, by our tests."], "caution": "Some of these results are doubtful; see the notes after them.", "structure": {"cell": {"a": 5.801, "b": 7.171, "c": 7.777, "alpha": 96.42, "beta": 104.84, "gamma": 107.02}, "sites": [["Sr", "2i", 0.1649, 0.2872, 0.4588], ["H", "2i", 0.0895, 0.7305, 0.0809], ["H", "2i", 0.2668, 0.0328, 0.942], ["H", "2i", 0.3481, 0.6045, 0.9469], ["H", "2i", 0.4397, 0.0503, 0.7099], ["P", "2i", 0.1735, 0.7623, 0.2708], ["P", "2i", 0.4511, 0.7259, 0.8377], ["O", "2i", 0.0736, 0.5717, 0.3326], ["O", "2i", 0.0978, 0.928, 0.3506], ["O", "2i", 0.275, 0.1395, 0.0386], ["O", "2i", 0.2891, 0.8567, 0.7847], ["O", "2i", 0.4734, 0.82, 0.3193], ["O", "2i", 0.4862, 0.6018, 0.6842]], "relaxed_in": "r²SCAN+rVV10", "starting_structure": "a measured one from the Crystallography Open Database"}, "values": {"conductivity_W_per_m_K": null}, "ground_state": {"method": "r²SCAN+rVV10", "program": "dft", "energy_above_hull_meV_per_atom": 5, "magnetic_order": "none"}, "notes_on_the_results": {"notes": ["The conductivity isn't settled, since much of the heat would pass by tunnelling between modes, which this method overestimates in a crystal of weakly bound layers, chains or molecules.", "The solution itself came to 1.63 W/(m K), as a mean over directions. That and the figures below may be far off, and count as no values. The force constants were fitted to the forces in 142 randomly displaced supercells, with Born charges found by perturbation theory with r²SCAN.", "By direction, the solution came to 1.49 W/(m K) along a, 2.22 along b and 1.17 along c, and its principal values are 1.03, 1.52 and 2.36. The lowest lies 22° from the normal to a and b. The lowest isn't settled, since much of it is tunnelling between modes, which this method overestimates across weakly bound layers or chains.", "The heat capacity is 1.97 MJ/(m³ K). In displacements as large as classical thermal motion's, the cubic forces are 15% of the harmonic ones. The strongest bonds set that figure, which says little of a loosely held atom. Over all the modes, most of which carry little heat, the phonons' widths are on average 5.1% of their frequencies, and would be 1.9% without four-phonon scattering. Four-phonon collisions make 28% of the scattering of those that carry the heat.", "Half of the heat is carried by phonons below 42 cm⁻¹, and nine tenths below 122, in a spectrum that reaches 3294 and whose widest gap runs from 1290 to 2482. Half is carried by free paths of over 17 nm, in modes that hold 0.61% of the heat capacity. Half is carried by phonons that are faster than 2.8 km/s, and half by those that live longer than 6.0 ps. These medians follow whichever modes still carry the heat, so more scattering can raise them.", "By frequency, in steps of 20 cm⁻¹ from zero, the shares of the heat are 5, 32, 36, 11, 4, 3, 2, 2, 1 and 1%, with 4% above 200. By branch, counted from the lowest at each wavevector, the first 6 carry 25, 30, 28, 2, 1 and 1%, and the other 72 together 13%.", "These are the 8 modes with the largest shares of the heat on this mesh of 245 wavevectors, each with its number of equivalent wavevectors, its frequency, speed and lifetime, and their joint share: branch 3 at q = (0, 1/7, 0), ×2, 42 cm⁻¹, 5.7 km/s, 9.2 ps, 4.1%; branch 2 at q = (0, 1/7, 0), ×2, 24 cm⁻¹, 3.3 km/s, 25 ps, 3.8%; branch 3 at q = (0, 1/7, −1/5), ×2, 41 cm⁻¹, 5.0 km/s, 7.6 ps, 3.2%; branch 3 at q = (0, 0, 1/5), ×2, 36 cm⁻¹, 4.1 km/s, 9.8 ps, 3.1%; branch 3 at q = (1/7, −1/7, 0), ×2, 48 cm⁻¹, 5.0 km/s, 7.2 ps, 3.1%; branch 3 at q = (1/7, 0, 0), ×2, 42 cm⁻¹, 4.5 km/s, 8.3 ps, 2.9%; branch 1 at q = (0, 1/7, 0), ×2, 18 cm⁻¹, 2.8 km/s, 21 ps, 2.4%; branch 2 at q = (1/7, 0, 0), ×2, 29 cm⁻¹, 3.2 km/s, 13 ps, 2.2%. The modes nearest Γ also stand for the longer waves that the mesh misses, so their shares, and those of the lowest frequencies, depend on the mesh. The four-phonon rates are sampled at random, so the lifetime and share of a mode that is scattered mostly that way can be far off.", "It would be 39% higher without four-phonon scattering, the same with one isotope of each element, and the same by relaxation times, which treat every collision as resisting the flow. Tunnelling between modes gives 25% of it, or 0.41 W/(m K), which is left out of the shares of the heat above. Our own correction for the longest sound waves, which phono3py's mesh samples poorly, gives 15% of the conductivity. In grains of 100 nm, whose walls scatter every phonon, it is 1.39 W/(m K), or 85% as much. That includes 0.41 W/(m K) of tunnelling, which was calculated again with the walls' scattering added to the modes' widths. Of the heat in those grains, tunnelling aside, half is carried below 48 cm⁻¹ and nine tenths below 139, and the lowest three branches carry 79%. Tunnelling isn't calculated again for the mean values without four-phonon scattering and with one isotope of each element, but is held at 0.41 W/(m K).", "By the fitted force constants, the lowest optical mode at Γ is 77 cm⁻¹, with 74% of its kinetic energy on O (19% on O3 and 18% on O5) and 20% on P (14% on P2); and the lowest mode of the waves that double the cell, at q = (0, 0, 1/2), is 29 cm⁻¹, with 40% of its kinetic energy on Sr, 35% on O and 23% on P (13% on P1 and 10% on P2). Under 40 cm⁻¹ the fit can be off by tens of cm⁻¹, and can hide a weak instability. A mode can be low because its atoms are heavy, so these shares needn't show which atom is held most loosely.", "At 300 K its phonons are strongly damped. Heat then also shifts their frequencies, which is left out, and can change the value by a third or more. The widths and the four-phonon share may be too high, and the conductivity too low, since the crystal has stiff bonds, with phonons up to 3294 cm⁻¹, and where such bonds swing, as in a molecular ion, this method can overstate four-phonon scattering. Hydrogen's zero-point motion is large, and its effect on the force constants is left out. In our test, r²SCAN gave LiH 1.5 times its measured conductivity, and NaH 3 times a pressed pellet's.", "A separate calculation of its harmonic spectrum, by frozen waves, found no imaginary mode at its own wavevectors."]}, "run_times": {"this_property": ["Drawing of randomly displaced supercells: 4 s on 4 vCPUs (AMD EPYC).", "r²SCAN+rVV10 single point, 146 runs: from 6 s (78 atoms, 4 k-points) to 30 s (130 atoms, 2×2×2 k-mesh) on 16 vCPUs (AMD EPYC), summing to 28 min.", "r²SCAN DFPT permittivity and Born charges with their ground state (26 atoms, 36 k-points, further k-points of its own for the field's response): 13 s on 16 vCPUs (AMD EPYC).", "phono3py and FourPhonon, phonon Boltzmann transport with three-phonon scattering and randomly sampled four-phonon processes, after a fit of force constants to given forces (26 atoms, 245 three-phonon q-points): 32 min on 16 vCPUs (AMD EPYC).", "Together these used 16 vCPU-hours."]}}